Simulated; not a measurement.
{"formula": "HgZn3Se4", "space_group": "Pmn2_1", "property": "point defect", "of": {"defect": "interstitial Zn"}, "method": {"name": "r²SCAN+rVV10 supercell at one k-point, searched from several starting structures in PBEsol, corrected for its size, and set against HSE06's band edges", "program": "VASP 6.6.1, with our DFT code for the band edges and the permittivity, and pydefect 0.10.1 for the correction", "known_error": "This sort of defect wasn't checked systematically, but donors' levels deeper than 0.1 eV were 0.4 eV from measured ones on average, and anion vacancies' 0.6 eV; formation energies were 0.5 eV off for Schottky and Frenkel pairs, nearly all in halides, and a like calculation of neutral oxygen vacancies was 0.8 eV off."}, "notes": ["Charges from +2 to 0 were calculated, in a supercell of 48 atoms whose images lie 9.7 Å apart. There, at one mean-value k-point, away from Γ, VASP relaxed 16 defect structures with PBEsol, and then, with r²SCAN+rVV10, the best at each charge that the defect held. A relaxation stops, often at its first step in the second functional, once it is predicted to gain under 4 meV more in the first or 8 meV in the second, and that gain is counted. One that runs out of steps may have up to 50 meV left. The size correction (after Kumagai and Oba) uses a static permittivity of 10.9 to 11.7 by axis.", "The remaining notes are on the crystal's structure and ground state.", "Without spin–orbit coupling, a narrow gap in r²SCAN+rVV10 of a compound of Sb, Te, Hg or Tl can be too wide as well as too narrow."], "caution": "Some of these results are doubtful; see the notes after them.", "values": {"host_band_gap_eV": 1.69, "stable_charges": [2, 1, 0], "further_charges_may_be_stable": true, "transition_levels": [{"charges": "+2/+1", "above_valence_band_eV": 0.91, "below_conduction_band_eV": 0.79}, {"charges": "+1/0", "above_valence_band_eV": 0.95, "below_conduction_band_eV": 0.75}], "formation_energy_with_fermi_level_at_valence_band_top_eV": {"+2": 0.52, "+1": 1.43, "0": 2.37}, "formation_energy_with_fermi_level_in_mid_gap_eV": 2.21, "growth_for_these_energies": {"favours_the_defect": "most", "chemical_potentials_from_elements_at_0_K_eV": {"Zn": -1.15}, "in_equilibrium_with": ["the phases into which the crystal would decompose, in its place", "elemental Hg", "solid HgSe from the Materials Project", "solid ZnSe from the Materials Project"]}, "opposite_growth": {"chemical_potentials_from_elements_at_0_K_eV": {"Zn": -1.66}, "in_equilibrium_with": ["the phases into which the crystal would decompose, in its place", "elemental Se", "solid ZnSe from the Materials Project"], "adds_to_formation_energy_eV": 0.51}, "unpaired_electrons": {"+2": 0, "+1": 1, "0": 0}}, "structure": {"cell": {"a": 8.127, "b": 7.031, "c": 6.69}, "sites": [["Hg", "2a", 0, 0.1651, 0], ["Zn", "2a", 0, 0.8261, 0.4948], ["Zn", "4b", 0.2495, 0.3357, 0.4927], ["Se", "2a", 0, 0.161, 0.3953], ["Se", "2a", 0, 0.8109, 0.86], ["Se", "4b", 0.2364, 0.6579, 0.3583]], "relaxed_in": "r²SCAN+rVV10", "starting_structure": "a calculated one from the Alexandria database"}, "ground_state": {"method": "r²SCAN+rVV10", "program": "our DFT code", "energy_above_hull_meV_per_atom": 15, "magnetic_order": "none"}, "notes_on_the_results": {"notes": ["Aligned by the mean electrostatic potential, HSE06's valence-band top lies 0.30 eV below r²SCAN+rVV10's, and its conduction-band bottom 0.28 eV above r²SCAN+rVV10's, whose gap is 1.12 eV with the supercell's settings. These values leave out spin–orbit coupling, which narrows the ground state's gap by 0.10 eV. Unless it is said below, a deep level stays put while those edges move, so its depth changes by that edge's shift.", "At a charge of +2, it has 3 Se at 2.36 to 2.41 Å, 2 Zn at 2.82 Å and 1 Hg at 2.88 Å. At a charge of +1, with one unpaired electron and 37% of the atoms' spin on one Hg, it has 4 Se at 2.45 to 2.52 Å, and one Hg atom has moved 3.3 Å away from it. At a charge of 0, it has 4 Se at 2.43 to 2.66 Å and 1 Hg at 2.67 Å, and one Hg atom has moved 2.6 Å away from it.", "These energies put the crystal 15 meV per atom above its competing phases of other formulas, which is within the functional's error, so it is taken as level with them, which narrows the chemical potentials' range or fixes them. From its element at 0 K, whatever else that would form, it costs 1.15 eV less.", "At a charge of +1 the defect can capture a hole from the valence-band top, which frees 0.91 eV. Its luminescence isn't settled, since the runs of the two charges have the added atom or a neighbour in quite different places, which may be other forms, or only other sites of the same kind, so these numbers are only for information. The atoms then move, and give 0.52 eV to phonons, so the emission peaks at 0.38 eV. By the forces that set off that motion, the phonons' mean energy is 13 meV, and so the Huang–Rhys factor is 40. That makes the band 0.20 eV wide at half its height in the cold, and 0.39 eV at 300 K. The two states' parabolas cross 0.07 eV up, which is the classical barrier to capture without light. Any error in HSE06's gap passes into these energies.", "No run was made at a negative charge, since the search stops where PBEsol shows no level of the defect's own for more electrons, so such a state isn't ruled out. At charges of +2 and 0, five of the structures began with this Zn exchanged with a nearby Hg. Low-lying results were relaxed at neighbouring charges too. The promising ones were relaxed with r²SCAN+rVV10 too, and were to count only where they lay over 0.05 eV below the best other structure. In VASP's runs with r²SCAN+rVV10, those led to a lower structure than the rest of the search did, by 0.43 eV at +1 and 0.89 eV at 0. At +1 and 0 this Zn has taken the place of one Hg, and lies 0.05 Å from that site. So the defect is there really Zn on Hg's site, with an interstitial Hg 2.67 to 3.36 Å away. At +1 that Hg has 5 Zn at 2.77 to 3.36 Å, 6 Se at 2.81 to 3.23 Å and 1 Hg at 2.83 Å. No barrier between the forms was calculated, so a higher one may persist, with other levels. Not every stable charge has that form, and a level between two forms holds only in equilibrium, since the atoms have to change places. Once this Zn has the site of one Hg, and that atom lies about 4.4 Å away or more, the two are taken as separate defects, and aren't counted here. In PBEsol such a pair lies below the structure that is counted, by about 0.1 eV at +2, with the Hg 5.9 Å away. So there, and perhaps at other charges, the defect is only metastable. Once it has parted, its energies, levels and stable charges would be those two defects', and not these.", "The charge +1 is stable by only 0.02 eV, which is within this method's error, so it may not be stable at all. Each charge's spin was chosen at a k-point that splits degenerate levels, and in PBEsol unless another came close there, so a higher one may be the true one. Only its likeliest places were calculated, so a lower one may have been missed. Only the nearest neighbours are listed, so longer bonds may be left out."]}, "run_times": {"this_property": ["Our DFT code, r²SCAN single point, 2 runs (16 atoms): 26 s (36 k-points) and 62 s (96 k-points) on 4 vCPUs (Intel Xeon).", "Our DFT code, r²SCAN single point with band energies (16 atoms, 36 k-points, bands at 72 k-points): 19 s on 16 vCPUs (AMD EPYC).", "Our DFT code, r²SCAN single point with band energies, 2 runs (16 atoms): 12 s (36 k-points, bands at 5 k-points) and 51 s (54 k-points, bands at 4 k-points) on 4 vCPUs.", "Our DFT code, HSE06 single point (16 atoms, 54 k-points): 4.9 min on 16 vCPUs (AMD EPYC).", "Our DFT code, r²SCAN DFPT Γ-point phonons, permittivity and Born charges with their ground state (16 atoms, 72 k-points, 150-point k-mesh for the density and further k-points of its own for the field's response): 16 min on 4 vCPUs (Intel Xeon 6975P-C).", "pydefect, finite-size charge corrections, 21 runs: 2 to 3 s each on 4 vCPUs (AMD EPYC), summing to 54 s.", "Its runs, timed or not, include those on the perfect crystal, and any on an element, but not those behind its hull of competing phases."]}}